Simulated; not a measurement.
{"formula": "Ge(SeO3)2", "space_group": "P2_1/c", "property": "point defect", "of": {"defect": "interstitial O"}, "method": {"name": "r²SCAN supercell at one k-point, searched from several starting structures in PBEsol, corrected for its size, and set against HSE06's band edges", "program": "VASP 6.6.1, with our DFT code for the band edges and the permittivity, and pydefect 0.10.1 for the correction", "known_error": "This sort of defect wasn't checked systematically, but donors' levels deeper than 0.1 eV were 0.4 eV from measured ones on average, and anion vacancies' 0.6 eV; formation energies were 0.5 eV off for Schottky and Frenkel pairs, nearly all in halides, and a like calculation of neutral oxygen vacancies was 0.8 eV off."}, "notes": ["Charges from +2 to −2 were calculated, in a supercell of 72 atoms whose images lie 10.1 Å apart. There, at one mean-value k-point, away from Γ, VASP relaxed 16 defect structures with PBEsol, and then, with r²SCAN, the best at each charge that the defect held. A relaxation stops, often at its first step in the second functional, once it is predicted to gain under 4 meV more in the first or 8 meV in the second, and that gain is counted. One that runs out of steps may have up to 50 meV left. The size correction (after Kumagai and Oba) uses a static permittivity of 6.4 to 8.9 by axis.", "The remaining notes are on the crystal's structure and ground state.", "The gap in r²SCAN is typically 20 to 30% too narrow, by our tests."], "caution": "Some of these results are doubtful; see the notes after them.", "structure": {"cell": {"a": 5.067, "b": 6.879, "c": 8.83, "beta": 124.1}, "sites": [["Ge", "2a", 0, 0, 0], ["Se", "4e", 0.3106, 0.1727, 0.7964], ["O", "4e", 0.1951, 0.0891, 0.242], ["O", "4e", 0.2882, 0.7128, 0.5872], ["O", "4e", 0.2839, 0.1604, 0.9828]], "relaxed_in": "r²SCAN", "starting_structure": "a calculated one from the Materials Project"}, "values": {"host_band_gap_eV": 5.83, "stable_charges": [1, 0, -2], "further_charges_may_be_stable": true, "transition_levels": [{"charges": "+1/0", "above_valence_band_eV": 0.46, "below_conduction_band_eV": 5.37}, {"charges": "0/-2", "above_valence_band_eV": 3.86, "below_conduction_band_eV": 1.97}], "formation_energy_with_fermi_level_at_valence_band_top_eV": {"+1": 1.47, "0": 1.93, "-2": 9.65}, "formation_energy_with_fermi_level_in_mid_gap_eV": 1.93, "growth_for_these_energies": {"favours_the_defect": "most", "chemical_potentials_from_elements_at_0_K_eV": {"O": -1.1}, "in_equilibrium_with": ["O₂ gas at 1000 K and 1 bar"]}, "opposite_growth": {"chemical_potentials_from_elements_at_0_K_eV": {"O": -1.17}, "in_equilibrium_with": ["elemental Se", "solid GeO₂ from the Materials Project"], "adds_to_formation_energy_eV": 0.06}, "unpaired_electrons": {"+1": 1, "0": 0, "-2": 0}}, "ground_state": {"method": "r²SCAN", "program": "our DFT code", "energy_above_hull_meV_per_atom": 0, "magnetic_order": "none"}, "notes_on_the_results": {"notes": ["Aligned by the mean electrostatic potential, HSE06's valence-band top lies 0.70 eV below r²SCAN's, and its conduction-band bottom 0.43 eV above r²SCAN's, whose gap is 4.70 eV with the supercell's settings. Unless it is said below, a deep level stays put while those edges move, so its depth changes by that edge's shift.", "The level (0/−2) takes more than one electron at once (negative U), and there the charge −1 lies 0.28 eV higher with its hole self-trapped (and its self-interaction taken out).", "At a charge of −2, it has 1 Se at 1.61 Å, and one O atom has moved 0.8 Å away from it. At a charge of 0, it has 1 Se at 1.59 Å. At a charge of +1, with one unpaired electron and 89% of the atoms' spin on two O, it has 1 O at 1.30 Å. At a charge of +2, it has 1 O at 1.34 Å.", "From its element at 0 K, whatever else that would form, it costs 1.10 eV less.", "The following capture's numbers are only for information, and aren't settled, since one of its two states is never stable. At a charge of −1 the defect can capture an electron from the conduction-band bottom, which frees 2.25 eV. The atoms then move, by 3.8 amu^½ Å in mass-weighted distance, and give 1.53 eV to phonons, so the emission peaks at 0.72 eV. Of that relaxation, 0.46 eV is the correction for the cell's size, mostly for the ions' polarisation beyond it. The motion and its forces are only those within the cell. By the forces that set off that motion, the phonons' mean energy is 56 meV, and so the Huang–Rhys factor is 27. That makes the band 0.69 eV wide at half its height in the cold, and 0.77 eV at 300 K. The two states' parabolas cross 0.08 eV up, which is the classical barrier to capture without light. Any error in HSE06's gap passes into these energies. This capture is at the level (−1/−2), 3.58 eV above the valence-band top and 2.25 eV below the conduction-band bottom. That isn't among the levels above, since the state at a charge of −1 misses being stable by 0.28 eV where it comes nearest. In that state the hole traps itself. It is shared by two O, which close from 4.17 to 3.63 Å and hold 32% and 23% of its orbital. A bond breaks between one O and one Se, which part from 2.09 to 2.58 Å.", "At a charge of +2, but for the move of the valence-band top to HSE06's, holes are bound hardly more deeply than in the perfect crystal, if at all, and may lie on the host. So that charge isn't counted. Whether a charge more positive than +1 is stable isn't known, since that turns on an energy that this method can't give.", "These numbers aren't settled, and are only for information. With the Fermi level at the valence-band top, the formation energy came out at 1.18 eV at a charge of +2. Counted from the valence-band top, the runs put the level (+2/+1) at 0.30 eV.", "With the Fermi level at the valence-band top, the formation energy is 6.07 eV at a charge of −1. By these runs that charge is never stable.", "O₂ is taken as no richer than at 1000 K and 1 bar, and all else is at 0 K. With the Fermi level less than 1.00 eV below the conduction-band bottom its energy is below zero, so it would form until it had pushed the Fermi level back.", "The level (+1/0) lies inside r²SCAN's own valence band, and would leave the gap if it moved with that edge to HSE06's. By this method, the last hole at a charge of +1 is bound hardly more deeply, if at all, than one that traps itself in the perfect crystal, which gains 0.59 eV with its self-interaction avoided. So it may belong or pass to the host, and that charge may not be stable. Each charge's spin was chosen at a k-point that splits degenerate levels, and in PBEsol unless another came close there, so a higher one may be the true one. Only its likeliest places were calculated, so a lower one may have been missed. Only the nearest neighbours are listed, so longer bonds may be left out. HSE06 often makes so wide a gap too narrow, by a few tenths of an eV or, in the widest, by over 2 eV, so levels may lie further from one edge or both than is given, and one just inside the true gap may be missed. The edges' error also passes into the formation energies of charged states, and of those with a shallow or localised carrier."]}, "run_times": {"this_property": ["Our DFT code, r²SCAN single point (18 atoms, 40 k-points): 8 s on 4 vCPUs (AMD EPYC).", "Our DFT code, HSE06 single point with band energies (18 atoms, 24 k-points, bands at 5 k-points): 74 s on 16 vCPUs (AMD EPYC).", "Our DFT code, r²SCAN single point with band energies (18 atoms, 72 k-points, bands at 4 k-points): 12 s on 4 vCPUs (AMD EPYC).", "Our DFT code, r²SCAN DFPT Γ-point phonons, permittivity and Born charges with their ground state (18 atoms, 40 k-points, further k-points of its own for the field's response): 30 s on 16 vCPUs (AMD EPYC).", "pydefect, finite-size charge corrections, 20 runs: 2 to 5 s each on 4 vCPUs, summing to 58 s.", "Its runs, timed or not, include those on the perfect crystal, and any on an element, but not those behind its hull of competing phases."]}}